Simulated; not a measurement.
{"formula": "PbAl2O4", "space_group": "Ama2", "property": "elastic stiffness", "method": {"name": "r²SCAN, from the stresses under strains of about 1% with the atoms relaxed, at 0 K", "program": "dft", "known_error": "In our tests of r²SCAN on semiconductors and insulators without moments, the bulk modulus was typically 6% from the measured one (167 crystals), and the shear modulus 4%, mostly too high (57)."}, "notes": ["The constants are the independent ones, in Voigt's notation, with x along a and y in the plane of a and b.", "The first three moduli are a polycrystal's, as Hill's means of Reuss's and Voigt's bounds, and they give the sound speeds and the Debye temperature. The hydrostatic bulk modulus is a single crystal's, in the limit of zero pressure. The minimum conductivity is Cahill's estimate of what vibrations alone would carry in the same solid fully disordered, at high temperature, and isn't the crystal's.", "An elastically stable crystal can still have unstable vibrations.", "The values leave out spin–orbit coupling.", "The remaining notes are on the crystal's structure and ground state.", "The gap in r²SCAN is typically 20 to 30% too narrow, by our tests.", "With spin–orbit coupling a gap in r²SCAN is usually too narrow, so it needn't be nearer the real one than the gap without."], "values": {"bulk_modulus_GPa": 74.3, "shear_modulus_GPa": 41.3, "young_modulus_GPa": 105, "poisson_ratio": 0.27, "elastically_stable": true, "elastic_constants_GPa": {"C11": 143, "C12": 48.6, "C13": 38.7, "C22": 130, "C23": 39.8, "C33": 143, "C44": 26.0, "C55": 48.2, "C66": 42.3}, "density_g_per_cm3": 5.42, "hydrostatic_bulk_modulus_GPa": 74.3, "bulk_modulus_bounds_GPa": [74.3, 74.3], "shear_modulus_bounds_GPa": [40.1, 42.5], "universal_anisotropy_index": 0.3, "bulk_over_shear_modulus": 1.8, "young_moduli_along_x_y_z_GPa": [121, 108, 126], "linear_compressibilities_along_x_y_z_per_TPa": [4.13, 4.76, 4.56], "longitudinal_sound_speed_km_per_s": 4.89, "transverse_sound_speed_km_per_s": 2.76, "mean_sound_speed_km_per_s": 3.07, "debye_temperature_K": 377, "minimum_lattice_thermal_conductivity_W_per_m_K": 0.99}, "measured": ["Measured on PbAl2O4 (P21): density 5640 kg/m³."], "structure": {"cell": {"a": 8.467, "b": 9.252, "c": 5.084}, "sites": [["Pb", "4b", 0.25, 0.0299, 0], ["Al", "8c", 0.0542, 0.1718, 0.4687], ["O", "4a", 0, 0, 0.3588], ["O", "4b", 0.25, 0.1856, 0.3501], ["O", "8c", 0.0555, 0.1911, 0.8126]], "relaxed_in": "r²SCAN", "starting_structure": "a measured one from the Crystallography Open Database"}, "ground_state": {"method": "r²SCAN", "program": "dft", "energy_above_hull_meV_per_atom": 6, "magnetic_order": "none"}, "run_times": {"this_property": ["r²SCAN relaxation in a fixed cell for the elastic constants, 6 runs (14 atoms, 108 k-points): from 13 s (5 steps) to 26 s (6 steps) on 16 vCPUs, summing to 1.8 min.", "r²SCAN relaxation in a fixed cell for the elastic constants (14 atoms, 108 k-points, 1 step): 18 s on 4 vCPUs (Intel Xeon 6975P-C).", "Together these used 29 vCPU-minutes."]}}